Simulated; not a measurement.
{"formula": "HgIn2S4", "space_group": "Fd-3m", "property": "electronic permittivity and Born charges", "method": {"name": "HSE06 perturbation theory, with the ions held, on the structure from r²SCAN", "program": "dft", "known_error": "In our tests of HSE06 on 19 crystals without moments, the electronic permittivity was typically 2% from the measured one, and at worst 35% too low."}, "notes": ["The indices and the reflectance, at normal incidence, hold well below the gap and above the vibrations, and the polarisability is by Clausius and Mossotti's relation.", "Tensors have x along a and y in the plane of a and b, and a Born tensor is that of the atom at its site's listed position, with a row for each direction of the field.", "The structure's stability wasn't tested in HSE06.", "The values leave out spin–orbit coupling."], "caution": "Some of these results are doubtful; see the notes after them.", "values": {"electronic_permittivity": 7.13, "refractive_index": 2.67, "principal_refractive_indices": [2.67, 2.67, 2.67], "birefringence": 0.0, "reflectance_below_the_gap": 0.207, "electronic_polarisability_Å3_per_formula_unit": 26.3, "electronic_permittivity_tensor": [[7.13, 0, 0], [0, 7.13, 0], [0, 0, 7.13]], "born_charges_e": [{"site": "Hg", "mean": 2.95}, {"site": "In", "mean": 3.64, "tensor": [[3.64, 0.27, 0.27], [0.27, 3.64, 0.27], [0.27, 0.27, 3.64]]}, {"site": "S", "mean": -2.56, "tensor": [[-2.56, -0.37, -0.37], [-0.37, -2.56, -0.37], [-0.37, -0.37, -2.56]]}]}, "structure": {"origin_choice": 2, "cell": {"a": 10.943}, "sites": [["Hg", "8a", 0.125, 0.125, 0.125], ["In", "16d", 0.5, 0.5, 0.5], ["S", "32e", 0.2601, 0.2601, 0.2601]], "relaxed_in": "r²SCAN", "starting_structure": "a measured one from the Crystallography Open Database"}, "ground_state": {"method": "r²SCAN", "program": "dft", "energy_above_hull_meV_per_atom": 0, "magnetic_order": "none"}, "notes_on_the_results": {"notes": ["The DFT code puts the error of ε∞ from its k-points at 0.2, or 2.8% of its mean, which is within the 5% that we allow.", "Where the gap without exact exchange is narrow or closed, as it is here, HSE06's electronic permittivity can be far off.", "The remaining notes are on the crystal's structure and ground state.", "Learned potentials relaxed some other structures of this formula and put them higher, and DFT didn't calculate them, so one may still be lower.", "Without spin–orbit coupling, a narrow gap in r²SCAN of a compound of Sb, Te, Hg or Tl can be too wide as well as too narrow."]}, "run_times": {"this_property": ["HSE06 single point (14 atoms, 3×3×3 k-mesh): 16 s on 16 vCPUs (AMD EPYC).", "HSE06 DFPT permittivity and Born charges with their ground state (14 atoms, 3×3×3 k-mesh, 6×6×6 k-mesh for the field's response in a reduced basis, 2×2×2 k-mesh for the exact exchange in that response): 7.6 min on 32 vCPUs (AMD EPYC).", "Together these used 4.1 vCPU-hours."]}}